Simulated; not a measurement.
{"material": "amorphous Hf₀.₉Er₀.₁O₁.₉₅ on GaN", "family": "amorphous insulators on GaN and silicon carbide", "design": {"channel": "GaN", "host": "Hf", "guest": "Er", "share": 0.1, "nitrogen": 0}, "what": "one periodic stack of amorphous Hf₀.₉Er₀.₁O₁.₉₅ and GaN(0001), with two interfaces", "formula": "Er4Ga120Hf32H18N120O79", "method": "Quenched from the melt with the learned potential PET-MAD, and partly relaxed in r²SCAN (our DFT code) with the channel's inner planes held. The barriers use this stack's line-up, HSE06 edges for the channel, and dielectric-dependent PBE0 edges for the vibrating glass. The channel is two mirrored halves, whose backs are capped with hydrogen and face each other across a gap.", "check_against_measurements": {"summary": "Barriers for holes were compared with 18 photoemission values from three groups, mostly of simple oxides on GaN. A change of insulator within one group's values was 0.63 eV off, against 1.03 eV for predicting no change, but among the metal oxides alone it was hardly better than predicting no change. Barriers for electrons failed the same check (1.6 eV off, no better than no change), and oxynitrides, the interface's own dipole and the other properties are unchecked.", "properties": {"barrier for holes": {"bar": "missed, with an error in a change of 0.63 eV, where 0.5 was allowed and predicting no change gives 1.03", "least_change_taken_as_resolved": "0.65 eV"}}, "failed": {"barrier for electrons": "an error in a change of 1.63 eV, against a bar of 0.50 and 1.60 for predicting no change"}}, "known_limit": "Against 12 measured cases on GaN and SiC, ten of this method's conduction edges were within about 0.8 eV, as often high as low. MgO's was about 3 eV too low, and that of an oxide of Al and Ti 1.5 eV too high. So a change in the barrier for electrons between insulators was no better than predicting none. Where our DFT code holds a lanthanide's 4f shell in the core, it uses pslibrary's PAW files with an added f projector. That projector was set by agreement with VASP, so a repeat in VASP isn't wholly independent.", "caveats": ["The learned potential treated Er as Y. DFT has Er with its 4f shell in the core, so the edges leave out any 4f levels.", "By our own rule, a cell is partly crystallised if its cations' strongest Bragg peak is over half a perfect crystal's. Glassy ones have 0.15 to 0.4 of it, and some lie between.", "The hybrid's gaps of these glasses can miss those of real films by about 2 eV either way. Silica's is 9.9 eV against a measured 8.9 (Afanas'ev and Stesmans, 2000), and MgO's barriers on GaN are 2.3 eV for holes and 0.1 for electrons, against a measured 1.2 and 2.8 (Supardan and colleagues, 2019)."], "against_photoemission": "This very pair wasn't compared. In the check's HfO₂ on GaN, the barrier for holes is 0.31 eV above the median of 2 series of measurements (whose values span 1.3 eV). This design may miss by another amount.", "quench_ps": 13.8, "partly_crystallised": false, "strongest_bragg_peak_of_the_cations": 0.31, "barriers_ev": {"electrons": 1.595, "holes": 1.339}, "r2scan_gap_at_one_k_point_ev": 2.352, "largest_force_left_ev_angstrom": 0.105, "structure_from_learned_potential": {"lattice_angstrom": [[9.567, 5.524, 0.0], [-9.567, 5.524, 0.0], [0.0, 0.0, 47.063]], "sites_fractional": [["Ga", 0.0059, 0.5005, 0.5947], ["Ga", 0.1663, 0.8306, 0.5975], ["Ga", 0.0019, 0.9981, 0.5973], ["Ga", 0.1654, 0.3294, 0.5955], ["Ga", 0.3377, 0.6699, 0.5957], ["Ga", 0.3322, 0.1691, 0.598], ["Ga", 0.5003, 0.5039, 0.5968], ["Ga", 0.6679, 0.8344, 0.5961], ["Ga", 0.4999, 0.9987, 0.5972], ["Ga", 0.6685, 0.3345, 0.5893], ["Ga", 0.8337, 0.6647, 0.5975], ["Ga", 0.8369, 0.1691, 0.5971], ["N", 0.1693, 0.6694, 0.5819], ["N", 0.3343, 0.0019, 0.5843], ["N", 0.167, 0.1639, 0.5821], ["N", 0.3313, 0.4993, 0.5824], ["N", 0.5042, 0.8368, 0.582], ["N", 0.5003, 0.3341, 0.5832], ["N", 0.6668, 0.6674, 0.5828], ["N", 0.8364, 0.0025, 0.5834], ["N", 0.6691, 0.167, 0.5826], ["N", 0.837, 0.4997, 0.5822], ["N", 0.0005, 0.8303, 0.5827], ["N", 0.9996, 0.3306, 0.5819], ["Ga", 0.1676, 0.668, 0.5409], ["Ga", 0.333, 0.0, 0.5421], ["Ga", 0.1663, 0.1657, 0.5411], ["Ga", 0.3327, 0.5, 0.5412], ["Ga", 0.5007, 0.8336, 0.541], ["Ga", 0.4978, 0.3332, 0.5407], ["Ga", 0.6668, 0.667, 0.5414], ["Ga", 0.8343, 0.0003, 0.5416], ["Ga", 0.6671, 0.1649, 0.5405], ["Ga", 0.8355, 0.5021, 0.5403], ["Ga", 0.0005, 0.8332, 0.5416], ["Ga", 0.9999, 0.3325, 0.5408], ["N", 0.0, 0.5, 0.5274], ["N", 0.1667, 0.8333, 0.5274], ["N", 0.0, 0.0, 0.5274], ["N", 0.1667, 0.3333, 0.5274], ["N", 0.3333, 0.6667, 0.5274], ["N", 0.3333, 0.1667, 0.5274], ["N", 0.5, 0.5, 0.5274], ["N", 0.6667, 0.8333, 0.5274], ["N", 0.5, 0.0, 0.5274], ["N", 0.6667, 0.3333, 0.5274], ["N", 0.8333, 0.6667, 0.5274], ["N", 0.8333, 0.1667, 0.5274], ["Ga", 0.0, 0.5, 0.4858], ["Ga", 0.1667, 0.8333, 0.4858], ["Ga", 0.0, 0.0, 0.4858], ["Ga", 0.1667, 0.3333, 0.4858], ["Ga", 0.3333, 0.6667, 0.4858], ["Ga", 0.3333, 0.1667, 0.4858], ["Ga", 0.5, 0.5, 0.4858], ["Ga", 0.6667, 0.8333, 0.4858], ["Ga", 0.5, 0.0, 0.4858], ["Ga", 0.6667, 0.3333, 0.4858], ["Ga", 0.8333, 0.6667, 0.4858], ["Ga", 0.8333, 0.1667, 0.4858], ["N", 0.1667, 0.6667, 0.4722], ["N", 0.3333, 1.0, 0.4722], ["N", 0.1667, 0.1667, 0.4722], ["N", 0.3333, 0.5, 0.4722], ["N", 0.5, 0.8333, 0.4722], ["N", 0.5, 0.3333, 0.4722], ["N", 0.6667, 0.6667, 0.4722], ["N", 0.8333, 1.0, 0.4722], ["N", 0.6667, 0.1667, 0.4722], ["N", 0.8333, 0.5, 0.4722], ["N", 0.0, 0.8333, 0.4722], ["N", 1.0, 0.3333, 0.4722], ["Ga", 0.1667, 0.6667, 0.4306], ["Ga", 0.3333, 1.0, 0.4306], ["Ga", 0.1667, 0.1667, 0.4306], ["Ga", 0.3333, 0.5, 0.4306], ["Ga", 0.5, 0.8333, 0.4306], ["Ga", 0.5, 0.3333, 0.4306], ["Ga", 0.6667, 0.6667, 0.4306], ["Ga", 0.8333, 1.0, 0.4306], ["Ga", 0.6667, 0.1667, 0.4306], ["Ga", 0.8333, 0.5, 0.4306], ["Ga", 0.0, 0.8333, 0.4306], ["Ga", 1.0, 0.3333, 0.4306], ["N", 0.0, 0.5, 0.417], ["N", 0.1667, 0.8333, 0.417], ["N", 0.0, 0.0, 0.417], ["N", 0.1667, 0.3333, 0.417], ["N", 0.3333, 0.6667, 0.417], ["N", 0.3333, 0.1667, 0.417], ["N", 0.5, 0.5, 0.417], ["N", 0.6667, 0.8333, 0.417], ["N", 0.5, 0.0, 0.417], ["N", 0.6667, 0.3333, 0.417], ["N", 0.8333, 0.6667, 0.417], ["N", 0.8333, 0.1667, 0.417], ["Ga", 0.0, 0.5, 0.3754], ["Ga", 0.1667, 0.8333, 0.3754], ["Ga", 0.0, 0.0, 0.3754], ["Ga", 0.1667, 0.3333, 0.3754], ["Ga", 0.3333, 0.6667, 0.3754], ["Ga", 0.3333, 0.1667, 0.3754], ["Ga", 0.5, 0.5, 0.3754], ["Ga", 0.6667, 0.8333, 0.3754], ["Ga", 0.5, 0.0, 0.3754], ["Ga", 0.6667, 0.3333, 0.3754], ["Ga", 0.8333, 0.6667, 0.3754], ["Ga", 0.8333, 0.1667, 0.3754], ["N", 0.1667, 0.6667, 0.3618], ["N", 0.3333, 1.0, 0.3618], ["N", 0.1667, 0.1667, 0.3618], ["N", 0.3333, 0.5, 0.3618], ["N", 0.5, 0.8333, 0.3618], ["N", 0.5, 0.3333, 0.3618], ["N", 0.6667, 0.6667, 0.3618], ["N", 0.8333, 1.0, 0.3618], ["N", 0.6667, 0.1667, 0.3618], ["N", 0.8333, 0.5, 0.3618], ["N", 0.0, 0.8333, 0.3618], ["N", 1.0, 0.3333, 0.3618], ["H", 0.3333, 1.0, 0.3402], ["H", 0.1667, 0.1667, 0.3402], ["H", 0.3333, 0.5, 0.3402], ["H", 0.5, 0.8333, 0.3402], ["H", 0.6667, 0.6667, 0.3402], ["H", 0.6667, 0.1667, 0.3402], ["H", 0.8333, 0.5, 0.3402], ["H", 0.0, 0.8333, 0.3402], ["H", 1.0, 0.3333, 0.3402], ["Ga", 0.9998, 0.5037, 0.9987], ["Ga", 0.1619, 0.8406, 0.0008], ["Ga", 0.0043, 0.0068, 0.9995], ["Ga", 0.1632, 0.3372, 0.0003], ["Ga", 0.3301, 0.6675, 0.0024], ["Ga", 0.336, 0.1673, 0.0016], ["Ga", 0.4937, 0.4974, 1.0], ["Ga", 0.6591, 0.824, 0.0002], ["Ga", 0.5016, 0.9967, 0.0012], ["Ga", 0.6675, 0.3362, 0.9994], ["Ga", 0.8338, 0.676, 0.9992], ["Ga", 0.8311, 0.1654, 0.9994], ["N", 0.1626, 0.6705, 0.0134], ["N", 0.3355, 0.9998, 0.0141], ["N", 0.1702, 0.173, 0.0139], ["N", 0.3284, 0.5, 0.0147], ["N", 0.4987, 0.8318, 0.015], ["N", 0.5018, 0.3358, 0.0139], ["N", 0.6617, 0.6622, 0.0138], ["N", 0.8295, 0.997, 0.0119], ["N", 0.6677, 0.1681, 0.0135], ["N", 0.8339, 0.5056, 0.0118], ["N", 0.9984, 0.8399, 0.0151], ["N", 0.994, 0.3338, 0.0132], ["Ga", 0.1656, 0.667, 0.055], ["Ga", 0.3336, 0.9996, 0.0554], ["Ga", 0.167, 0.1674, 0.0552], ["Ga", 0.3329, 0.4996, 0.0555], ["Ga", 0.5002, 0.8333, 0.0558], ["Ga", 0.5007, 0.3342, 0.0551], ["Ga", 0.6662, 0.6659, 0.055], ["Ga", 0.833, 0.9995, 0.0544], ["Ga", 0.6673, 0.1672, 0.055], ["Ga", 0.8337, 0.5011, 0.0542], ["Ga", 0.9997, 0.8342, 0.0556], ["Ga", 0.9992, 0.3336, 0.0549], ["N", 0.0, 0.5, 0.0688], ["N", 0.1667, 0.8333, 0.0688], ["N", 0.0, 0.0, 0.0688], ["N", 0.1667, 0.3333, 0.0688], ["N", 0.3333, 0.6667, 0.0688], ["N", 0.3333, 0.1667, 0.0688], ["N", 0.5, 0.5, 0.0688], ["N", 0.6667, 0.8333, 0.0688], ["N", 0.5, 0.0, 0.0688], ["N", 0.6667, 0.3333, 0.0688], ["N", 0.8333, 0.6667, 0.0688], ["N", 0.8333, 0.1667, 0.0688], ["Ga", 0.0, 0.5, 0.1104], ["Ga", 0.1667, 0.8333, 0.1104], ["Ga", 0.0, 0.0, 0.1104], ["Ga", 0.1667, 0.3333, 0.1104], ["Ga", 0.3333, 0.6667, 0.1104], ["Ga", 0.3333, 0.1667, 0.1104], ["Ga", 0.5, 0.5, 0.1104], ["Ga", 0.6667, 0.8333, 0.1104], ["Ga", 0.5, 0.0, 0.1104], ["Ga", 0.6667, 0.3333, 0.1104], ["Ga", 0.8333, 0.6667, 0.1104], ["Ga", 0.8333, 0.1667, 0.1104], ["N", 0.1667, 0.6667, 0.124], ["N", 0.3333, 1.0, 0.124], ["N", 0.1667, 0.1667, 0.124], ["N", 0.3333, 0.5, 0.124], ["N", 0.5, 0.8333, 0.124], ["N", 0.5, 0.3333, 0.124], ["N", 0.6667, 0.6667, 0.124], ["N", 0.8333, 1.0, 0.124], ["N", 0.6667, 0.1667, 0.124], ["N", 0.8333, 0.5, 0.124], ["N", 0.0, 0.8333, 0.124], ["N", 1.0, 0.3333, 0.124], ["Ga", 0.1667, 0.6667, 0.1656], ["Ga", 0.3333, 1.0, 0.1656], ["Ga", 0.1667, 0.1667, 0.1656], ["Ga", 0.3333, 0.5, 0.1656], ["Ga", 0.5, 0.8333, 0.1656], ["Ga", 0.5, 0.3333, 0.1656], ["Ga", 0.6667, 0.6667, 0.1656], ["Ga", 0.8333, 1.0, 0.1656], ["Ga", 0.6667, 0.1667, 0.1656], ["Ga", 0.8333, 0.5, 0.1656], ["Ga", 0.0, 0.8333, 0.1656], ["Ga", 1.0, 0.3333, 0.1656], ["N", 0.0, 0.5, 0.1792], ["N", 0.1667, 0.8333, 0.1792], ["N", 0.0, 0.0, 0.1792], ["N", 0.1667, 0.3333, 0.1792], ["N", 0.3333, 0.6667, 0.1792], ["N", 0.3333, 0.1667, 0.1792], ["N", 0.5, 0.5, 0.1792], ["N", 0.6667, 0.8333, 0.1792], ["N", 0.5, 0.0, 0.1792], ["N", 0.6667, 0.3333, 0.1792], ["N", 0.8333, 0.6667, 0.1792], ["N", 0.8333, 0.1667, 0.1792], ["Ga", 0.0, 0.5, 0.2207], ["Ga", 0.1667, 0.8333, 0.2207], ["Ga", 0.0, 0.0, 0.2207], ["Ga", 0.1667, 0.3333, 0.2207], ["Ga", 0.3333, 0.6667, 0.2207], ["Ga", 0.3333, 0.1667, 0.2207], ["Ga", 0.5, 0.5, 0.2207], ["Ga", 0.6667, 0.8333, 0.2207], ["Ga", 0.5, 0.0, 0.2207], ["Ga", 0.6667, 0.3333, 0.2207], ["Ga", 0.8333, 0.6667, 0.2207], ["Ga", 0.8333, 0.1667, 0.2207], ["N", 0.1667, 0.6667, 0.2343], ["N", 0.3333, 1.0, 0.2343], ["N", 0.1667, 0.1667, 0.2343], ["N", 0.3333, 0.5, 0.2343], ["N", 0.5, 0.8333, 0.2343], ["N", 0.5, 0.3333, 0.2343], ["N", 0.6667, 0.6667, 0.2343], ["N", 0.8333, 1.0, 0.2343], ["N", 0.6667, 0.1667, 0.2343], ["N", 0.8333, 0.5, 0.2343], ["N", 0.0, 0.8333, 0.2343], ["N", 1.0, 0.3333, 0.2343], ["H", 0.3333, 1.0, 0.256], ["H", 0.1667, 0.1667, 0.256], ["H", 0.3333, 0.5, 0.256], ["H", 0.5, 0.8333, 0.256], ["H", 0.6667, 0.6667, 0.256], ["H", 0.6667, 0.1667, 0.256], ["H", 0.8333, 0.5, 0.256], ["H", 0.0, 0.8333, 0.256], ["H", 1.0, 0.3333, 0.256], ["O", 0.5722, 0.6137, 0.8571], ["Hf", 0.5118, 0.156, 0.9417], ["O", 0.0422, 0.0453, 0.9612], ["O", 0.5599, 0.9501, 0.6938], ["Hf", 0.4381, 0.6264, 0.9376], ["O", 0.8737, 0.3884, 0.9031], ["O", 0.4555, 0.4909, 0.962], ["Hf", 0.8133, 0.8814, 0.775], ["O", 0.1715, 0.8275, 0.6378], ["O", 0.9753, 0.2186, 0.6956], ["O", 0.2049, 0.1818, 0.6904], ["O", 0.1425, 0.2937, 0.6343], ["Er", 0.6653, 0.1352, 0.7566], ["O", 0.9601, 0.6605, 0.8547], ["Hf", 0.2232, 0.3999, 0.8734], ["O", 0.9853, 0.9747, 0.7468], ["O", 0.1516, 0.9955, 0.8506], ["Hf", 0.0501, 0.0834, 0.8301], ["O", 0.4902, 0.116, 0.8598], ["O", 0.0364, 0.4949, 0.6326], ["O", 0.4948, 0.2304, 0.8011], ["O", 0.138, 0.3355, 0.9613], ["Hf", 0.152, 0.9887, 0.7693], ["Hf", 0.6864, 0.9706, 0.9366], ["O", 0.0966, 0.3057, 0.9074], ["O", 0.419, 0.4799, 0.8009], ["O", 0.3119, 0.5916, 0.8536], ["Hf", 0.7246, 0.9972, 0.8288], ["O", 0.7952, 0.9506, 0.692], ["O", 0.3687, 0.7264, 0.7992], ["O", 0.2228, 0.8828, 0.7453], ["Hf", 0.2938, 0.0315, 0.8833], ["O", 0.2289, 0.4788, 0.6717], ["O", 0.835, 0.1558, 0.9574], ["O", 0.086, 0.2571, 0.8476], ["O", 0.0174, 0.9071, 0.6875], ["Hf", 0.1927, 0.6468, 0.6577], ["O", 0.1209, 0.5773, 0.7458], ["O", 0.3381, 0.0471, 0.6877], ["O", 0.4923, 0.1206, 0.7329], ["O", 0.814, 0.641, 0.6349], ["Er", 0.2339, 0.2328, 0.9362], ["O", 0.0083, 0.7217, 0.9142], ["O", 0.3932, 0.462, 0.9081], ["O", 0.9936, 0.4768, 0.6847], ["O", 0.6142, 0.6823, 0.6952], ["O", 0.3512, 0.7047, 0.6335], ["Hf", 0.9472, 0.4959, 0.7237], ["Hf", 0.9841, 0.8745, 0.9372], ["O", 0.48, 0.392, 0.6924], ["Hf", 0.3233, 0.3659, 0.66], ["O", 0.323, 0.6704, 0.9632], ["Hf", 0.8691, 0.571, 0.8895], ["Hf", 0.0965, 0.7986, 0.8279], ["O", 0.8182, 0.5748, 0.718], ["O", 0.3464, 0.3232, 0.8614], ["O", 0.6401, 0.1026, 0.9131], ["Hf", 0.0161, 0.3331, 0.6613], ["Hf", 0.6202, 0.8369, 0.72], ["O", 0.0156, 0.5039, 0.9584], ["Hf", 0.373, 0.9159, 0.7127], ["Er", 0.8141, 0.7874, 0.6619], ["O", 0.8463, 0.938, 0.8541], ["Hf", 0.4688, 0.6546, 0.8206], ["O", 0.6126, 0.7999, 0.9612], ["Hf", 0.9987, 0.0598, 0.7068], ["Hf", 0.3912, 0.3105, 0.7828], ["O", 0.7718, 0.164, 0.8525], ["Hf", 0.2409, 0.7319, 0.7702], ["Hf", 0.6746, 0.0052, 0.6569], ["O", 0.332, 0.8983, 0.906], ["O", 0.4675, 0.4849, 0.6345], ["O", 0.4419, 0.8169, 0.7406], ["O", 0.8386, 0.1789, 0.6383], ["O", 0.6629, 0.805, 0.8056], ["O", 0.6031, 0.0447, 0.802], ["O", 0.6816, 0.7187, 0.7486], ["O", 0.4502, 0.2195, 0.9058], ["O", 0.8213, 0.918, 0.9166], ["Hf", 0.4455, 0.0531, 0.8194], ["O", 0.5113, 0.3889, 0.7475], ["O", 0.5267, 0.9987, 0.9617], ["Hf", 0.3761, 0.7734, 0.8778], ["O", 0.268, 0.9407, 0.7984], ["O", 0.2838, 0.8561, 0.8515], ["O", 0.8891, 0.0593, 0.8024], ["O", 0.1992, 0.1549, 0.7993], ["O", 0.7403, 0.9831, 0.75], ["Hf", 0.1759, 0.9933, 0.6583], ["Hf", 0.6892, 0.2286, 0.8795], ["O", 0.2748, 0.6217, 0.9077], ["O", 0.6864, 0.8577, 0.6358], ["O", 0.0042, 0.9709, 0.6358], ["O", 0.6595, 0.3137, 0.9605], ["O", 0.1412, 0.8538, 0.9623], ["O", 0.3575, 0.1657, 0.9625], ["O", 0.6844, 0.4057, 0.8709], ["O", 0.232, 0.7555, 0.6924], ["O", 0.1586, 0.0354, 0.9109], ["O", 0.55, 0.7976, 0.9073], ["Er", 0.1812, 0.7168, 0.9372], ["O", 0.5599, 0.8483, 0.854], ["Hf", 0.6332, 0.5497, 0.7213], ["Hf", 0.9805, 0.334, 0.9365], ["Hf", 0.3885, 0.213, 0.7141], ["O", 0.9903, 0.8816, 0.8001], ["O", 0.5385, 0.0219, 0.635], ["O", 0.2659, 0.1731, 0.7486], ["O", 0.0848, 0.6764, 0.7975], ["Hf", 0.7067, 0.7949, 0.881], ["O", 0.8465, 0.738, 0.963], ["Hf", 0.5251, 0.4412, 0.8803], ["O", 0.8244, 0.3237, 0.743], ["O", 0.31, 0.1764, 0.6373], ["O", 0.727, 0.6344, 0.8983]]}, "structure_after_r2scan": {"lattice_angstrom": [[9.567, 5.524, 0.0], [-9.567, 5.524, 0.0], [0.0, 0.0, 47.063]], "sites_fractional": [["Ga", 0.0061, 0.4989, 0.5949], ["Ga", 0.166, 0.8289, 0.5973], ["Ga", 0.0021, 0.9964, 0.5976], ["Ga", 0.1656, 0.3278, 0.5956], ["Ga", 0.3378, 0.6685, 0.5957], ["Ga", 0.3317, 0.1664, 0.5979], ["Ga", 0.4996, 0.5015, 0.5968], ["Ga", 0.6682, 0.8328, 0.5962], ["Ga", 0.5006, 0.9973, 0.5971], ["Ga", 0.6686, 0.3336, 0.5897], ["Ga", 0.8337, 0.6636, 0.5975], ["Ga", 0.8366, 0.1675, 0.5971], ["N", 0.1695, 0.6678, 0.5819], ["N", 0.3347, 0.0001, 0.5842], ["N", 0.167, 0.1624, 0.5822], ["N", 0.3312, 0.4978, 0.5825], ["N", 0.5046, 0.8352, 0.582], ["N", 0.4998, 0.3321, 0.5832], ["N", 0.6664, 0.6656, 0.5829], ["N", 0.8366, 0.0012, 0.5835], ["N", 0.6694, 0.1663, 0.5827], ["N", 0.8374, 0.4987, 0.5823], ["N", 0.0006, 0.8293, 0.5827], ["N", 0.9998, 0.3292, 0.582], ["Ga", 0.1677, 0.6679, 0.541], ["Ga", 0.3331, 0.9998, 0.5421], ["Ga", 0.1661, 0.1655, 0.5412], ["Ga", 0.3326, 0.4999, 0.5413], ["Ga", 0.5008, 0.8334, 0.541], ["Ga", 0.4978, 0.333, 0.5408], ["Ga", 0.6667, 0.6668, 0.5415], ["Ga", 0.8344, 0.0002, 0.5417], ["Ga", 0.6672, 0.1648, 0.5407], ["Ga", 0.8356, 0.502, 0.5405], ["Ga", 0.0005, 0.8331, 0.5416], ["Ga", 0.0, 0.3324, 0.5409], ["N", 0.0, 0.5, 0.5274], ["N", 0.1667, 0.8333, 0.5274], ["N", 0.0, 0.0, 0.5274], ["N", 0.1667, 0.3333, 0.5274], ["N", 0.3333, 0.6667, 0.5274], ["N", 0.3333, 0.1667, 0.5274], ["N", 0.5, 0.5, 0.5274], ["N", 0.6667, 0.8333, 0.5274], ["N", 0.5, 0.0, 0.5274], ["N", 0.6667, 0.3333, 0.5274], ["N", 0.8333, 0.6667, 0.5274], ["N", 0.8333, 0.1667, 0.5274], ["Ga", 0.0, 0.5, 0.4858], ["Ga", 0.1667, 0.8333, 0.4858], ["Ga", 0.0, 0.0, 0.4858], ["Ga", 0.1667, 0.3333, 0.4858], ["Ga", 0.3333, 0.6667, 0.4858], ["Ga", 0.3333, 0.1667, 0.4858], ["Ga", 0.5, 0.5, 0.4858], ["Ga", 0.6667, 0.8333, 0.4858], ["Ga", 0.5, 0.0, 0.4858], ["Ga", 0.6667, 0.3333, 0.4858], ["Ga", 0.8333, 0.6667, 0.4858], ["Ga", 0.8333, 0.1667, 0.4858], ["N", 0.1667, 0.6667, 0.4722], ["N", 0.3333, 1.0, 0.4722], ["N", 0.1667, 0.1667, 0.4722], ["N", 0.3333, 0.5, 0.4722], ["N", 0.5, 0.8333, 0.4722], ["N", 0.5, 0.3333, 0.4722], ["N", 0.6667, 0.6667, 0.4722], ["N", 0.8333, 1.0, 0.4722], ["N", 0.6667, 0.1667, 0.4722], ["N", 0.8333, 0.5, 0.4722], ["N", 0.0, 0.8333, 0.4722], ["N", 1.0, 0.3333, 0.4722], ["Ga", 0.1667, 0.6667, 0.4306], ["Ga", 0.3333, 1.0, 0.4306], ["Ga", 0.1667, 0.1667, 0.4306], ["Ga", 0.3333, 0.5, 0.4306], ["Ga", 0.5, 0.8333, 0.4306], ["Ga", 0.5, 0.3333, 0.4306], ["Ga", 0.6667, 0.6667, 0.4306], ["Ga", 0.8333, 1.0, 0.4306], ["Ga", 0.6667, 0.1667, 0.4306], ["Ga", 0.8333, 0.5, 0.4306], ["Ga", 0.0, 0.8333, 0.4306], ["Ga", 1.0, 0.3333, 0.4306], ["N", 0.0, 0.5, 0.417], ["N", 0.1667, 0.8333, 0.417], ["N", 0.0, 0.0, 0.417], ["N", 0.1667, 0.3333, 0.417], ["N", 0.3333, 0.6667, 0.417], ["N", 0.3333, 0.1667, 0.417], ["N", 0.5, 0.5, 0.417], ["N", 0.6667, 0.8333, 0.417], ["N", 0.5, 0.0, 0.417], ["N", 0.6667, 0.3333, 0.417], ["N", 0.8333, 0.6667, 0.417], ["N", 0.8333, 0.1667, 0.417], ["Ga", 0.0, 0.5, 0.3754], ["Ga", 0.1667, 0.8333, 0.3754], ["Ga", 0.0, 0.0, 0.3754], ["Ga", 0.1667, 0.3333, 0.3754], ["Ga", 0.3333, 0.6667, 0.3754], ["Ga", 0.3333, 0.1667, 0.3754], ["Ga", 0.5, 0.5, 0.3754], ["Ga", 0.6667, 0.8333, 0.3754], ["Ga", 0.5, 0.0, 0.3754], ["Ga", 0.6667, 0.3333, 0.3754], ["Ga", 0.8333, 0.6667, 0.3754], ["Ga", 0.8333, 0.1667, 0.3754], ["N", 0.1667, 0.6667, 0.3618], ["N", 0.3333, 1.0, 0.3618], ["N", 0.1667, 0.1667, 0.3618], ["N", 0.3333, 0.5, 0.3618], ["N", 0.5, 0.8333, 0.3618], ["N", 0.5, 0.3333, 0.3618], ["N", 0.6667, 0.6667, 0.3618], ["N", 0.8333, 1.0, 0.3618], ["N", 0.6667, 0.1667, 0.3618], ["N", 0.8333, 0.5, 0.3618], ["N", 0.0, 0.8333, 0.3618], ["N", 1.0, 0.3333, 0.3618], ["H", 0.3333, 1.0, 0.3402], ["H", 0.1667, 0.1667, 0.3402], ["H", 0.3333, 0.5, 0.3402], ["H", 0.5, 0.8333, 0.3402], ["H", 0.6667, 0.6667, 0.3402], ["H", 0.6667, 0.1667, 0.3402], ["H", 0.8333, 0.5, 0.3402], ["H", 0.0, 0.8333, 0.3402], ["H", 1.0, 0.3333, 0.3402], ["Ga", 0.0002, 0.5027, 0.9982], ["Ga", 0.1619, 0.8392, 0.0003], ["Ga", 0.0047, 0.006, 0.9992], ["Ga", 0.1647, 0.3366, 0.9999], ["Ga", 0.3304, 0.6673, 0.002], ["Ga", 0.336, 0.1672, 0.0015], ["Ga", 0.4953, 0.4983, 0.0003], ["Ga", 0.6592, 0.8241, 0.0002], ["Ga", 0.5008, 0.9965, 0.0011], ["Ga", 0.6676, 0.3361, 0.9991], ["Ga", 0.8333, 0.675, 0.9992], ["Ga", 0.8309, 0.1646, 0.9991], ["N", 0.1627, 0.6694, 0.0132], ["N", 0.3348, 0.9992, 0.0139], ["N", 0.1701, 0.1722, 0.0137], ["N", 0.329, 0.5002, 0.0145], ["N", 0.4985, 0.8318, 0.0149], ["N", 0.5023, 0.3355, 0.0138], ["N", 0.6627, 0.6631, 0.0141], ["N", 0.8301, 0.9971, 0.0117], ["N", 0.6678, 0.168, 0.0133], ["N", 0.8345, 0.5049, 0.0116], ["N", 0.9988, 0.8394, 0.0148], ["N", 0.9948, 0.3331, 0.0128], ["Ga", 0.1656, 0.667, 0.0549], ["Ga", 0.3334, 0.9994, 0.0553], ["Ga", 0.1671, 0.1675, 0.0551], ["Ga", 0.3328, 0.4996, 0.0554], ["Ga", 0.5, 0.8333, 0.0558], ["Ga", 0.5008, 0.3341, 0.0551], ["Ga", 0.6663, 0.666, 0.0551], ["Ga", 0.8331, 0.9995, 0.0544], ["Ga", 0.6672, 0.1672, 0.0549], ["Ga", 0.8338, 0.5011, 0.0541], ["Ga", 0.9997, 0.8342, 0.0554], ["Ga", 0.9992, 0.3335, 0.0547], ["N", 0.0, 0.5, 0.0688], ["N", 0.1667, 0.8333, 0.0688], ["N", 0.0, 0.0, 0.0688], ["N", 0.1667, 0.3333, 0.0688], ["N", 0.3333, 0.6667, 0.0688], ["N", 0.3333, 0.1667, 0.0688], ["N", 0.5, 0.5, 0.0688], ["N", 0.6667, 0.8333, 0.0688], ["N", 0.5, 0.0, 0.0688], ["N", 0.6667, 0.3333, 0.0688], ["N", 0.8333, 0.6667, 0.0688], ["N", 0.8333, 0.1667, 0.0688], ["Ga", 0.0, 0.5, 0.1104], ["Ga", 0.1667, 0.8333, 0.1104], ["Ga", 0.0, 0.0, 0.1104], ["Ga", 0.1667, 0.3333, 0.1104], ["Ga", 0.3333, 0.6667, 0.1104], ["Ga", 0.3333, 0.1667, 0.1104], ["Ga", 0.5, 0.5, 0.1104], ["Ga", 0.6667, 0.8333, 0.1104], ["Ga", 0.5, 0.0, 0.1104], ["Ga", 0.6667, 0.3333, 0.1104], ["Ga", 0.8333, 0.6667, 0.1104], ["Ga", 0.8333, 0.1667, 0.1104], ["N", 0.1667, 0.6667, 0.124], ["N", 0.3333, 1.0, 0.124], ["N", 0.1667, 0.1667, 0.124], ["N", 0.3333, 0.5, 0.124], ["N", 0.5, 0.8333, 0.124], ["N", 0.5, 0.3333, 0.124], ["N", 0.6667, 0.6667, 0.124], ["N", 0.8333, 1.0, 0.124], ["N", 0.6667, 0.1667, 0.124], ["N", 0.8333, 0.5, 0.124], ["N", 0.0, 0.8333, 0.124], ["N", 1.0, 0.3333, 0.124], ["Ga", 0.1667, 0.6667, 0.1656], ["Ga", 0.3333, 1.0, 0.1656], ["Ga", 0.1667, 0.1667, 0.1656], ["Ga", 0.3333, 0.5, 0.1656], ["Ga", 0.5, 0.8333, 0.1656], ["Ga", 0.5, 0.3333, 0.1656], ["Ga", 0.6667, 0.6667, 0.1656], ["Ga", 0.8333, 1.0, 0.1656], ["Ga", 0.6667, 0.1667, 0.1656], ["Ga", 0.8333, 0.5, 0.1656], ["Ga", 0.0, 0.8333, 0.1656], ["Ga", 1.0, 0.3333, 0.1656], ["N", 0.0, 0.5, 0.1792], ["N", 0.1667, 0.8333, 0.1792], ["N", 0.0, 0.0, 0.1792], ["N", 0.1667, 0.3333, 0.1792], ["N", 0.3333, 0.6667, 0.1792], ["N", 0.3333, 0.1667, 0.1792], ["N", 0.5, 0.5, 0.1792], ["N", 0.6667, 0.8333, 0.1792], ["N", 0.5, 0.0, 0.1792], ["N", 0.6667, 0.3333, 0.1792], ["N", 0.8333, 0.6667, 0.1792], ["N", 0.8333, 0.1667, 0.1792], ["Ga", 0.0, 0.5, 0.2207], ["Ga", 0.1667, 0.8333, 0.2207], ["Ga", 0.0, 0.0, 0.2207], ["Ga", 0.1667, 0.3333, 0.2207], ["Ga", 0.3333, 0.6667, 0.2207], ["Ga", 0.3333, 0.1667, 0.2207], ["Ga", 0.5, 0.5, 0.2207], ["Ga", 0.6667, 0.8333, 0.2207], ["Ga", 0.5, 0.0, 0.2207], ["Ga", 0.6667, 0.3333, 0.2207], ["Ga", 0.8333, 0.6667, 0.2207], ["Ga", 0.8333, 0.1667, 0.2207], ["N", 0.1667, 0.6667, 0.2343], ["N", 0.3333, 1.0, 0.2343], ["N", 0.1667, 0.1667, 0.2343], ["N", 0.3333, 0.5, 0.2343], ["N", 0.5, 0.8333, 0.2343], ["N", 0.5, 0.3333, 0.2343], ["N", 0.6667, 0.6667, 0.2343], ["N", 0.8333, 1.0, 0.2343], ["N", 0.6667, 0.1667, 0.2343], ["N", 0.8333, 0.5, 0.2343], ["N", 0.0, 0.8333, 0.2343], ["N", 1.0, 0.3333, 0.2343], ["H", 0.3333, 1.0, 0.256], ["H", 0.1667, 0.1667, 0.256], ["H", 0.3333, 0.5, 0.256], ["H", 0.5, 0.8333, 0.256], ["H", 0.6667, 0.6667, 0.256], ["H", 0.6667, 0.1667, 0.256], ["H", 0.8333, 0.5, 0.256], ["H", 0.0, 0.8333, 0.256], ["H", 1.0, 0.3333, 0.256], ["O", 0.5707, 0.6068, 0.8574], ["Hf", 0.5112, 0.1558, 0.9417], ["O", 0.0426, 0.0387, 0.9607], ["O", 0.5567, 0.9376, 0.6932], ["Hf", 0.4357, 0.6204, 0.9378], ["O", 0.876, 0.3807, 0.9027], ["O", 0.4636, 0.4944, 0.9623], ["Hf", 0.8114, 0.871, 0.775], ["O", 0.172, 0.8248, 0.6373], ["O", 0.9764, 0.2105, 0.6949], ["O", 0.2052, 0.1747, 0.6907], ["O", 0.1428, 0.2897, 0.6342], ["Er", 0.6617, 0.1214, 0.7574], ["O", 0.9627, 0.649, 0.8551], ["Hf", 0.2217, 0.3929, 0.8735], ["O", 0.9833, 0.9644, 0.7468], ["O", 0.1509, 0.9865, 0.8505], ["Hf", 0.0473, 0.0737, 0.8303], ["O", 0.4895, 0.1089, 0.8603], ["O", 0.0368, 0.4919, 0.6327], ["O", 0.4873, 0.214, 0.8015], ["O", 0.1419, 0.3305, 0.9608], ["Hf", 0.1498, 0.9771, 0.7693], ["Hf", 0.6831, 0.9662, 0.9363], ["O", 0.0955, 0.2934, 0.9074], ["O", 0.4199, 0.4695, 0.8008], ["O", 0.3106, 0.5838, 0.8532], ["Hf", 0.7224, 0.987, 0.8285], ["O", 0.7954, 0.9449, 0.692], ["O", 0.3697, 0.7146, 0.7985], ["O", 0.2221, 0.8712, 0.7456], ["Hf", 0.2912, 0.0227, 0.8833], ["O", 0.2298, 0.4742, 0.6717], ["O", 0.835, 0.1526, 0.9569], ["O", 0.0867, 0.2482, 0.8476], ["O", 0.0147, 0.8996, 0.6873], ["Hf", 0.193, 0.6401, 0.658], ["O", 0.1208, 0.5628, 0.7459], ["O", 0.3386, 0.0405, 0.6879], ["O", 0.4948, 0.1116, 0.7328], ["O", 0.8143, 0.6406, 0.6349], ["Er", 0.2264, 0.218, 0.9355], ["O", 0.0064, 0.713, 0.9144], ["O", 0.3904, 0.4558, 0.9085], ["O", 0.9916, 0.468, 0.6851], ["O", 0.6219, 0.6756, 0.6947], ["O", 0.3511, 0.7006, 0.6335], ["Hf", 0.9448, 0.4791, 0.7244], ["Hf", 0.9807, 0.8657, 0.9368], ["O", 0.4796, 0.3842, 0.6924], ["Hf", 0.3233, 0.3592, 0.6604], ["O", 0.321, 0.6671, 0.9628], ["Hf", 0.8682, 0.562, 0.8898], ["Hf", 0.0945, 0.7875, 0.8275], ["O", 0.8136, 0.5557, 0.7199], ["O", 0.3485, 0.3222, 0.8611], ["O", 0.6357, 0.0976, 0.9127], ["Hf", 0.0152, 0.3272, 0.6613], ["Hf", 0.6195, 0.8265, 0.7197], ["O", 0.0176, 0.5, 0.958], ["Hf", 0.3727, 0.9075, 0.7128], ["Er", 0.8143, 0.7847, 0.6621], ["O", 0.845, 0.9286, 0.8541], ["Hf", 0.4683, 0.6428, 0.8205], ["O", 0.6114, 0.7994, 0.9613], ["Hf", 0.9993, 0.0523, 0.7071], ["Hf", 0.3877, 0.2974, 0.7832], ["O", 0.7714, 0.1561, 0.8518], ["Hf", 0.2396, 0.7192, 0.77], ["Hf", 0.6766, 0.0006, 0.6572], ["O", 0.3237, 0.8854, 0.9054], ["O", 0.4648, 0.4767, 0.6343], ["O", 0.4391, 0.8036, 0.7398], ["O", 0.8388, 0.1756, 0.6381], ["O", 0.6616, 0.7943, 0.8057], ["O", 0.6001, 0.0332, 0.802], ["O", 0.6809, 0.7086, 0.7485], ["O", 0.4388, 0.2113, 0.9062], ["O", 0.8174, 0.913, 0.9166], ["Hf", 0.4416, 0.038, 0.8201], ["O", 0.5073, 0.378, 0.7476], ["O", 0.5237, 0.9981, 0.9616], ["Hf", 0.3731, 0.763, 0.8775], ["O", 0.2656, 0.93, 0.7984], ["O", 0.2864, 0.8487, 0.8502], ["O", 0.8872, 0.0487, 0.8023], ["O", 0.1945, 0.1437, 0.7991], ["O", 0.736, 0.9721, 0.7501], ["Hf", 0.1763, 0.9869, 0.6586], ["Hf", 0.6909, 0.2216, 0.8788], ["O", 0.2667, 0.6106, 0.9073], ["O", 0.6895, 0.8544, 0.6359], ["O", 0.0043, 0.9669, 0.636], ["O", 0.6592, 0.3139, 0.96], ["O", 0.1406, 0.8465, 0.9617], ["O", 0.3557, 0.1633, 0.9625], ["O", 0.6818, 0.3972, 0.8719], ["O", 0.2284, 0.7525, 0.6919], ["O", 0.1532, 0.0253, 0.9105], ["O", 0.5452, 0.7903, 0.9074], ["Er", 0.1785, 0.7094, 0.9366], ["O", 0.5592, 0.8414, 0.8542], ["Hf", 0.6326, 0.5395, 0.7217], ["Hf", 0.984, 0.3293, 0.9363], ["Hf", 0.3897, 0.2057, 0.7146], ["O", 0.9874, 0.8683, 0.8], ["O", 0.5422, 0.0166, 0.6347], ["O", 0.2649, 0.1599, 0.7487], ["O", 0.0845, 0.6648, 0.7976], ["Hf", 0.7044, 0.788, 0.881], ["O", 0.8436, 0.731, 0.9627], ["Hf", 0.5235, 0.4353, 0.8813], ["O", 0.8232, 0.3039, 0.7427], ["O", 0.3087, 0.1696, 0.6372], ["O", 0.729, 0.6302, 0.8981]]}, "definitions": "The barrier for holes is the channel's valence edge less the insulator's, and that for electrons is the insulator's conduction edge less the channel's. By our own rule, the glass's valence edge passes over one filled level for every 20 anions, which in oxides usually puts it 0.2 to 0.7 eV under the highest, and with nitrogen can put it further. Its conduction edge passes over up to as many empty levels that are spread over fewer than ten atoms.", "run_times": ["r²SCAN and HSE06 on the channel's crystal in our DFT code (4 atoms): 11 s on 16 vCPUs (Intel Xeon).", "melt, quench and vibrations of the glass with PET-MAD, 6 runs (103 atoms): 1,896 to 2,025 s each on 4 vCPUs (AMD EPYC).", "r²SCAN relaxation of the glass in our DFT code, 6 runs (103 atoms): 362 to 1,810 s each on 16 vCPUs (Intel Xeon).", "levels of the glass in our DFT code, once with HSE06 and twice with dielectric-dependent PBE0, 6 runs (103 atoms): 726 to 2,652 s each on 16 vCPUs (Intel Xeon).", "melt and quench of the insulator on the channel with PET-MAD, 10 runs (283 atoms): 1,047 to 1,320 s each on 16 vCPUs (AMD EPYC, Intel Xeon).", "r²SCAN relaxation of the stack in our DFT code, 10 runs (373 atoms): 425 to 1,900 s each on 16 vCPUs (AMD EPYC, Intel Xeon)."]}